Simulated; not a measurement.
{"formula": "VCuSb", "space_group": "P4/nmm", "property": "plasma frequency and Fermi velocity", "method": {"name": "r²SCAN", "program": "The DFT code and BoltzTraP2 26.3.1", "known_error": "In our tests on 28 metals, its plasma frequencies missed the measured ones by 13% in the median and were mostly too high, most of all in the magnets Fe and FeSn, at 1.7 and 2.6 times the measured."}, "notes": ["BoltzTraP2 interpolated the bands from 484 irreducible k-points. The sums over the Fermi surface are at 300 K, without spin–orbit coupling. The plasma frequency is Drude's, unscreened. All electrons are taken to have one mean free path λ, which isn't calculated. Correlations that make electrons heavier are left out.", "These are the figures of the magnetic order that is given, and can change much with that order."], "caution": "The crystal's structure or ground state is in some doubt; see the notes after the results.", "values": {"plasma_frequency_eV": 3.91, "rms_fermi_velocity_1e5_m_per_s": 3.97, "resistivity_times_mean_free_path_1e-16_ohm_m2": 15.0, "lowest_plasma_frequency_eV": 2.04, "highest_plasma_frequency_eV": 4.56, "resistivity_times_mean_free_path_along_best_axis_1e-16_ohm_m2": 11.7, "resistivity_times_mean_free_path_along_worst_axis_1e-16_ohm_m2": 34.5}, "structure": {"origin_choice": 2, "cell": {"a": 3.907, "c": 6.559}, "sites": [["V", "2a", 0.75, 0.25, 0], ["Cu", "2c", 0.25, 0.25, 0.2824], ["Sb", "2c", 0.25, 0.25, 0.6936]], "relaxed_in": "r²SCAN", "starting_structure": "a calculated one from the Alexandria database"}, "ground_state": {"method": "r²SCAN", "program": "dft", "energy_above_hull_meV_per_atom": 44, "magnetic_order": "antiferromagnetic"}, "notes_on_the_results": {"notes": ["The plasma frequency is 4.56 eV in the ab plane and 2.04 along c, with a root mean square of 3.91. On their own k-mesh, these sums have 0.62 states per eV and atom at the Fermi level.", "The resistivity times λ is 11.7 × 10⁻¹⁶ Ω m² in the ab plane and 34.5 along c, with a harmonic mean of 15.0.", "The remaining notes are on the crystal's structure and ground state.", "Only some starts reach its moments, and DFT often gives such a metal moments that the real one lacks, so this one's may not be real."]}, "run_times": {"this_property": ["r²SCAN single point with band energies, 5 runs (6 atoms, 968 k-points, spin-polarised): from 14 s (bands at 84 k-points) to 36 s (bands at 320 k-points) on 16 vCPUs (AMD EPYC), summing to 1.9 min.", "BoltzTraP2, band interpolation and Boltzmann transport, 3 runs (6 atoms, 8 bands): from 8 s (84 irreducible k-points) to 10 s (196 irreducible k-points) on 4 vCPUs (AMD EPYC), summing to 26 s.", "Together these used 33 vCPU-minutes."]}}